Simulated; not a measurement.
{"formula": "ScNi4Ga2", "space_group": "Fmmm", "property": "optical response and colour of a metal", "method": {"name": "r²SCAN", "program": "dft", "known_error": "In our tests on 21 metals, its reflectance near 633 nm missed the measured one by 4 percentage points in the median, but by 19 to 28 in copper, TiN and AuAl₂, and in an earlier test by 38 in VN."}, "notes": ["The spectrum is that of independent particles, without local fields or spin–orbit coupling. The free electrons' damping isn't calculated, but taken as 0.1 eV. The transitions between bands are smeared by 0.1 eV, and their lifetimes, which would smooth peaks and dips, are left out.", "A reflectance is a flat surface's at normal incidence, and the colour is that of its mirror reflection in daylight. They and ε are means over polarisations. The film is free-standing and has that mean ε, and the sunlight is AM1.5G. The sphere is far smaller than the wavelength, and a value for a range is a mean over photon energy. The dip is the lowest clear local minimum from 390 to 750 nm, and its place is only rough.", "The lowest plasmon is taken as the first energy at which ε₁ rises through zero with an ε₂ under 2, or under 5 if that zero is sharp. The strongest peak of energy loss can lie far higher. Over 8 eV ε₁ often grazes zero, so the plasmon can be many eV wide, and another zero could have counted. Its energy hasn't been tested against measurement."], "structure": {"cell": {"a": 4.874, "b": 8.215, "c": 9.035}, "sites": [["Sc", "4a", 0, 0, 0], ["Ni", "8f", 0.25, 0.25, 0.25], ["Ni", "8h", 0, 0.3025, 0], ["Ga", "8i", 0, 0, 0.3154]], "relaxed_in": "r²SCAN", "starting_structure": "a calculated one from the Alexandria database"}, "values": {"unscreened_plasma_energy_of_free_electrons_eV": 4.12, "least_unscreened_plasma_energy_over_polarisations_eV": 3.58, "polarisation_of_plasmon_and_onset": "along b", "lowest_plasmon_eV": 15.75, "interband_onset_eV": null, "reflectance_percent": {"450 nm": 43, "550 nm": 47, "633 nm": 50, "650 nm": 51}, "permittivity_at_633_nm": {"ε1": -2.2, "ε2": 14}, "dip_in_reflectance": {"wavelength_nm": 460, "reflectance_percent": 43}, "interband_ε2": {"0.5 eV": 115, "0.75 eV": 68, "1 eV": 35, "1.25 eV": 22, "1.5 eV": 16, "2 eV": 13, "3 eV": 14, "5 eV": 7.4}, "plasmonic_quality_−ε1/ε2_at_633_nm": 0.16, "colour_CIELAB": {"L*": 74, "a*": 1, "b*": 4, "C*": 4}, "sunlight_absorbed_by_an_opaque_piece_percent": 39, "daylight_through_a_10_nm_film_percent": 32, "width_of_hyperbolic_range_eV": 0.0, "absorption_of_a_small_sphere_in_water_um2_per_um3": {"400 to 700 nm": 18, "700 to 1350 nm": 6.6}, "mean_interband_ε2_from_800_to_2500_nm": 45}, "ground_state": {"method": "r²SCAN", "program": "dft", "energy_above_hull_meV_per_atom": 95, "magnetic_order": "none"}, "notes_on_the_results": {"notes": ["The free electrons' plasma energy is 4.12 eV (3.6 along a, 4.7 along b and 4.1 along c). The plasmon is given for light polarised along b, where the crystal conducts best. That polarisation's ε₁ first rises through zero at 2.75 eV, but with an ε₂ of 17 that is too damped to count as a plasmon. The lowest zero that is sharp, or has little loss, is the plasmon at 15.75 eV.", "For light polarised along b, the ε₂ of the transitions between bands is already over 1 at 0.3 eV, the lowest energy that is looked at, so no onset is given. A clear window, in which it stays under 1 just above the plasmon, is looked for only where the plasmon lies under 5 eV.", "At 633 nm, by axis, ε is −0.40 + 12i along a, −6.6 + 17i along b and 0.33 + 12i along c. Depending on the polarisation, it reflects 46% along a, 60% along b and 45% along c, a contrast of 15 points.", "The absorption of a small sphere of it in water has no strong, clear peak between 0.5 and 5 eV, but rises to 66 μm² per μm³ by 5 eV. The sphere's plasmon needs ε₁ near −3.5 and a small ε₂.", "From 2.84 eV to 4.62 eV, ε₁ is negative for one polarisation and positive for another, and that is the widest of several such stretches. But to count as hyperbolic it has to be larger in size than ε₂ in both, and no such range is 0.05 eV wide. Within that stretch it comes nearest at 4.00 eV, where ε is 2.3 + 9.5i along a, −5.4 + 12i along b and −2.2 + 10i along c."]}, "run_times": {"this_property": ["r²SCAN single point with independent-particle optics (7 atoms, 9×9×9 k-mesh, 112 bands, k·p interpolation between the k-points): 3.0 min on 4 vCPUs (Intel Xeon)."]}}